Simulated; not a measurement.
{"material": "AlN with Y on 8.33% of the cation sites, with the dopants in quasi-random arrangement 2, stress-free", "series": ["AlN with 4 Y on cation sites, in a cell of 48 formula units, stress-free: the dopants' arrangement changes", "AlN with 4 X on cation sites, in a cell of 48 formula units, with the dopants in quasi-random arrangement 2, stress-free: the element X changes", "AlN with n Y on cation sites, in a cell of 48 formula units, with the dopants in quasi-random arrangement 2, stress-free: the number n changes"], "method": "Plane-wave PAW DFT in our DFT code, with static nuclei, in a neutral periodic cell of 48 formula units, Al44Y4N48. Structures were searched with the learned potential PET-MAD, which also proposed the steps, and relaxed on r²SCAN+rVV10's forces at the k-point (¼, ¼, ¼). Values in r²SCAN, PBEsol and LDA are each relaxed again in that functional, on its own lattice, and HSE06's are single points on the r²SCAN+rVV10 structures. Energies, gaps and charges are taken on four k-points that include Γ, after a search for lower electronic states, which also tries spin in the main method, and in the others if the gap is narrow. A gap is between the last filled and the first empty level there, a defect's included. The smooth cutoff is centred at 570 eV, or 510 eV in HSE06. The cell's size and c/a are free, and it keeps its hexagonal shape. The cations are in one fixed quasi-random arrangement. Coordinations are Hoppe's effective ones, with their weighted bond lengths. The dopants' and vacancies' sites aren't searched again in the reversed state, so it can differ in energy. Uniform reversal is a climbing elastic band on which the columns of atoms along c are held in step. The atoms are otherwise free. A barrier is its top over the starting state. That top wasn't tested for a second unstable direction, so a lower way may lie beside it. The polarisation is half the charge that a reversal moves along c, by Berry phases. Those phases, and the images' and the reversed state's energies, are at (¼, ¼, ¼). The steepest slope is the field along c at which the band's own path would run downhill throughout. Nothing is relaxed in a field, so it only estimates the intrinsic coercive field. Real films switch by nuclei and moving walls, at lower fields. The free path holds no atoms, and its barrier depends on the cell's size. It was searched with PET-MAD, on which its way between the saddles rests. The other methods have only the saddle that is highest in the main one.", "known_errors": ["The checks against measurements give mean differences, for r²SCAN+rVV10 unless another method is named. Our marks were set beforehand. A value's is in brackets, and changes between compositions or stresses have to be within 50% of their size, with 80% going the right way.", "The polarisation, against the remanent one of AlScN, AlBN, AlYN, AlGdN, GaScN and ZnMgO films: 7% off on 15 values (mark 10%); the changes are 37% off; 6 of 6 go the right way. This met our marks.", "The steepest slope of a uniform reversal's energy against its polarisation, in stress-free cells, against alloy films' coercive fields: 4.0 times as large on 9 values (mark 50%). This missed our marks. In clamped AlScN it's 6 times. Films switch by nuclei and moving walls.", "That slope's relative changes, against those of coercive fields: the changes are 39% off; 12 of 14 go the right way. This met our marks.", "Barriers have no measured values. Other dopants weren't checked, nor the effects of vacancies.", "VASP's r²SCAN+rVV10 differs by 1% on 6 barriers (of 228 meV per formula unit on average).", "In undoped crystals, on 24 barriers (of 409 meV per formula unit on average), the differences from the RPA are 3% for r²SCAN+rVV10, 4% for r²SCAN, 8% for PBEsol, 4% for LDA and 2% for HSE06.", "The free path is searched twice, the second time harder, and the lower sound one is kept. ", "Our DFT code warns that the Berry phases' mesh is coarse, but 2×2×4 k-points changed 7 polarisations by 0.2% at most.", "Another quasi-random arrangement of the dopants changed 12 uniform barriers by 4% on average, and 19 meV per formula unit at most."], "starting_state": {"r²SCAN+rVV10": {"a_A": 3.164, "c_A": 5.028, "c_over_a": 1.589, "mean_u": 0.3838, "least_and_most_buckling_of_a_column_A": [0.42, 0.65], "volume_per_cation_site_A3": 21.8, "by_element": {"Al": {"coordination": 4.0, "bond_A": 1.9, "bader_charge_e": 2.5}, "Y": {"coordination": 4.0, "bond_A": 2.179, "bader_charge_e": 1.96}, "N": {"coordination": 3.8, "bond_A": 1.908, "bader_charge_e": -2.45}}}, "gap_eV": {"r²SCAN+rVV10": 4.27, "HSE06": 5.05}}, "uniform_reversal": {"by the layered hexagonal structure": {"motion": "Each buckled layer flattens, and buckles the other way.", "barrier_meV_per_formula_unit": {"r²SCAN+rVV10": 217.4, "r²SCAN": 226.5, "PBEsol": 179.1, "LDA": 178.6, "HSE06": 212.8}, "polarisation_uC_per_cm2": {"r²SCAN+rVV10": 127.7, "r²SCAN": 127.5, "PBEsol": 126.6, "LDA": 128.5}, "steepest_slope_as_a_field_there_and_back_MV_per_cm": {"r²SCAN+rVV10": [28.5, 29.0], "r²SCAN": [29.2, 29.7], "PBEsol": [24.3, 24.7], "LDA": [24.9, 25.3]}, "reversed_state's_energy_meV_per_formula_unit": {"r²SCAN+rVV10": -2.8, "r²SCAN": -2.7, "PBEsol": -2.4, "LDA": -2.5}, "r²SCAN+rVV10": {"anions'_mean_travel_against_the_cations_A": 1.168, "effective_charge_of_an_anion_over_that_travel_e": -2.97, "images": {"charge_switched_uC_per_cm2": [0.0, 8.0, 18.7, 34.7, 64.8, 106.2, 128.0, 149.4, 190.9, 221.0, 237.0, 247.6, 255.4], "energy_meV_per_formula_unit": [0.0, 15.2, 54.8, 114.6, 190.0, 217.4, 216.4, 217.4, 189.7, 113.3, 52.9, 12.8, -2.8], "largest_force_left_eV_per_A": 0.05}}, "top": {"r²SCAN+rVV10": {"a_A": 3.34, "c_A": 4.279, "c_over_a": 1.281, "mean_u": 0.5183, "least_and_most_buckling_of_a_column_A": [-0.09, -0.05], "volume_per_cation_site_A3": 20.67, "by_element": {"Al": {"coordination": 4.4, "bond_A": 1.948, "bader_charge_e": 2.52}, "Y": {"coordination": 4.8, "bond_A": 2.196, "bader_charge_e": 1.95}, "N": {"coordination": 4.3, "bond_A": 1.958, "bader_charge_e": -2.47}}}, "gap_eV": {"r²SCAN+rVV10": 3.25, "HSE06": 3.99}}}}, "lowest_free_path_found": {"search": "PET-MAD relaxed 10 paths, towards 1 reversed state. The one that was kept, by its r²SCAN+rVV10 top, began as the route by the layered hexagonal structure, taken by single columns. It has 20 high summits in PET-MAD, of which r²SCAN+rVV10 refined 1.", "barrier_meV_per_formula_unit": {"r²SCAN+rVV10": 71.4, "r²SCAN": 67.5, "PBEsol": 70.4, "LDA": 73.8, "HSE06": 67.3}, "r²SCAN+rVV10": {"barrier_eV_per_cell": 3.43, "barrier_over_the_lowest_uniform_one": 0.33, "columns_at_the_top": {"under a fifth of the way": 16, "on their way": 1, "over four fifths of the way": 7}}, "top": {"r²SCAN+rVV10": {"a_A": 3.171, "c_A": 5.106, "c_over_a": 1.61, "mean_u": 0.455, "least_and_most_buckling_of_a_column_A": [-0.67, 0.67], "volume_per_cation_site_A3": 22.23, "by_element": {"Al": {"coordination": 3.9, "bond_A": 1.894, "bader_charge_e": 2.5}, "Y": {"coordination": 4.1, "bond_A": 2.19, "bader_charge_e": 1.99}, "N": {"coordination": 3.8, "bond_A": 1.901, "bader_charge_e": -2.45}}}, "gap_eV": {"r²SCAN+rVV10": 3.89, "HSE06": 4.6}}}, "changes": {"from": "AlN with Y on 8.33% of the cation sites, stress-free", "the barrier to uniform reversal by the layered hexagonal structure, in meV per formula unit": {"r²SCAN+rVV10": 0.0, "r²SCAN": 0.1, "PBEsol": 0.5, "LDA": 0.4, "HSE06": 0.1, "methods_agree_on_the_sign": "too close to tell"}, "the barrier on the lowest free path found, in meV per formula unit": {"r²SCAN+rVV10": -3.2, "r²SCAN": -3.5, "PBEsol": -3.0, "LDA": -2.7, "HSE06": -4.1, "methods_agree_on_the_sign": "yes"}, "the polarisation that reverses by the layered hexagonal structure, in μC/cm²": {"r²SCAN+rVV10": 0.8, "r²SCAN": 0.8, "PBEsol": 0.9, "LDA": 0.8, "methods_agree_on_the_sign": "yes"}}, "r²SCAN+rVV10_structure_at_the_top_by_the_layered_hexagonal_structure": {"cell_A": [[10.019, 0.0, 0.0], [0.0, 11.569, 0.0], [0.0, 0.0, 8.558]], "fractional_positions": {"Al": "0.9963 0.0003 0.9663; 0.1598 0.2454 0.9671; 0.0011 0.1643 0.2188; 0.1567 0.4138 0.2248; 0.9978 0.0001 0.4668; 0.1647 0.2471 0.4655; 0.0033 0.1660 0.7140; 0.1585 0.4119 0.7064; 0.9964 0.5016 0.9664; 0.1570 0.7580 0.9653; 0.0013 0.6675 0.2193; 0.1621 0.9192 0.2166; 0.9999 0.5023 0.4661; 0.1609 0.7561 0.4676; 0.0025 0.6670 0.7133; 0.1635 0.9198 0.7163; 0.3287 0.0046 0.9663; 0.4990 0.2426 0.9674; 0.3277 0.1617 0.2176; 0.3278 0.0008 0.4664; 0.4957 0.2432 0.4654; 0.3265 0.1663 0.7147; 0.5015 0.4157 0.7105; 0.3226 0.6739 0.2299; 0.4966 0.9227 0.2272; 0.3250 0.5022 0.4689; 0.5013 0.7504 0.4647; 0.3268 0.6723 0.7015; 0.4968 0.9175 0.7048; 0.6697 0.9977 0.9761; 0.8415 0.2528 0.9757; 0.6705 0.1613 0.2172; 0.8409 0.4198 0.2187; 0.6706 0.9948 0.4575; 0.8394 0.2522 0.4577; 0.8428 0.4186 0.7137; 0.6802 0.4968 0.9559; 0.8404 0.7472 0.9655; 0.6776 0.6679 0.2249; 0.8372 0.9138 0.2173; 0.6758 0.5012 0.4766; 0.8375 0.7505 0.4672; 0.6731 0.6669 0.7075; 0.8351 0.9106 0.7159", "Y": "0.5064 0.4164 0.2220; 0.3242 0.4989 0.9628; 0.5048 0.7553 0.9688; 0.6726 0.1640 0.7186", "N": "0.9981 0.9999 0.2267; 0.1655 0.2482 0.2291; 0.9994 0.1646 0.4717; 0.1602 0.4124 0.4753; 0.9958 0.0013 0.7251; 0.1646 0.2474 0.7223; 0.9994 0.1621 0.9801; 0.1420 0.4037 0.9775; 0.0006 0.5031 0.2285; 0.1594 0.7574 0.2309; 0.0009 0.6668 0.4751; 0.1628 0.9203 0.4793; 0.0026 0.5043 0.7231; 0.1630 0.7546 0.7207; 0.0023 0.6667 0.9764; 0.1623 0.9217 0.9723; 0.3258 0.9984 0.2287; 0.4977 0.2279 0.2266; 0.3291 0.1649 0.4751; 0.5022 0.4145 0.4870; 0.3317 0.0002 0.7229; 0.4816 0.2530 0.7248; 0.3270 0.1685 0.9762; 0.5219 0.4080 0.9589; 0.3119 0.5087 0.2417; 0.5027 0.7497 0.2403; 0.3277 0.6727 0.4709; 0.4980 0.9211 0.4684; 0.3271 0.5032 0.7051; 0.4983 0.7494 0.7068; 0.3121 0.6809 0.9815; 0.4970 0.9408 0.9835; 0.6716 0.9942 0.2263; 0.8374 0.2529 0.2236; 0.6715 0.1645 0.4590; 0.8392 0.4155 0.4760; 0.6670 0.9768 0.7275; 0.8563 0.2603 0.7289; 0.6735 0.1650 0.9889; 0.8381 0.4162 0.9758; 0.6901 0.5094 0.2355; 0.8386 0.7515 0.2286; 0.6714 0.6688 0.4772; 0.8356 0.9149 0.4752; 0.6737 0.5000 0.7150; 0.8387 0.7478 0.7230; 0.6891 0.6557 0.9748; 0.8347 0.9126 0.9770"}}, "run_times": ["one route's r²SCAN+rVV10 relaxations and elastic bands in our DFT code, with starts and steps from PET-MAD (96 atoms): 642 s on 8 vCPUs (AMD EPYC 9755).", "a search for paths with PET-MAD, and its r²SCAN+rVV10 saddles in our DFT code, 2 runs (96 atoms): 2,527 to 6,883 s each on 16 vCPUs (AMD EPYC 9755).", "r²SCAN+rVV10 single points in our DFT code, with a search for lower electronic states and Bader charges (96 atoms): 630 s on 8 vCPUs (AMD EPYC 9755).", "the phases, bands and saddle relaxed again in r²SCAN, in our DFT code, with steps from PET-MAD (96 atoms): 397 s on 8 vCPUs (AMD EPYC 9755).", "r²SCAN single points in our DFT code, with a search for lower electronic states (96 atoms): 251 s on 8 vCPUs (AMD EPYC 9755).", "the phases, bands and saddle relaxed again in PBEsol, in our DFT code, with steps from PET-MAD (96 atoms): 268 s on 8 vCPUs (AMD EPYC 9755).", "PBEsol single points in our DFT code, with a search for lower electronic states (96 atoms): 89 s on 8 vCPUs (AMD EPYC 9755).", "the phases, bands and saddle relaxed again in LDA, in our DFT code, with steps from PET-MAD (96 atoms): 269 s on 8 vCPUs (AMD EPYC 9755).", "LDA single points in our DFT code, with a search for lower electronic states (96 atoms): 50 s on 8 vCPUs (AMD EPYC 9755).", "HSE06 single points in our DFT code, with a search for lower electronic states (96 atoms): 29 s on one H100.", "r²SCAN+rVV10 single points in our DFT code, with a search for lower electronic states and Berry phases (96 atoms): 402 s on 8 vCPUs (AMD EPYC 9755).", "r²SCAN single points in our DFT code, with a search for lower electronic states and Berry phases (96 atoms): 327 s on 8 vCPUs (AMD EPYC 9755).", "PBEsol single points in our DFT code, with a search for lower electronic states and Berry phases (96 atoms): 76 s on 8 vCPUs (AMD EPYC 9755).", "LDA single points in our DFT code, with a search for lower electronic states and Berry phases (96 atoms): 89 s on 8 vCPUs (AMD EPYC 9755)."]}